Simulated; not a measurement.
{"formula": "Sr2Ca3", "space_group": "Fdd2", "property": "magnetic moments under pressure", "method": {"name": "r²SCAN, from cells of slightly less and more volume with the shape and atoms relaxed, at 0 K", "program": "dft", "known_error": "In our tests of r²SCAN on three strongly magnetic metals, the net moment's fall with pressure was within 12% of the measured one in two of them, but three times too small in YFe₂, and in 29 crystals whose d ln m/d ln V was 1 or more, another meta-GGA found no magnetic order in half, and typically differed by a factor of two in the rest."}, "caution": "Some of these results are doubtful; see the notes after them.", "values": {"log_moment_slope_with_log_volume": null, "hydrostatic_bulk_modulus_GPa": 14.3}, "structure": {"cell": {"a": 13.567, "b": 19.317, "c": 7.397}, "sites": [["Sr", "16b", 0.0306, 0.1979, 0], ["Ca", "8a", 0, 0, 0.0683], ["Ca", "16b", 0.041, 0.1005, 0.5241]], "relaxed_in": "r²SCAN", "starting_structure": "a calculated one from the Alexandria database"}, "ground_state": {"method": "r²SCAN", "program": "dft", "energy_above_hull_meV_per_atom": 42, "magnetic_order": "ferromagnetic", "kind_of_order_is_decided_in_this_method": false}, "notes_on_the_results": {"notes": ["With 2% less and more volume (steps of 0.02 in ln V), and the shape and atoms relaxed, in the same magnetic order, the pressure changes by +0.30 and −0.28 GPa, which is a bulk modulus of 14.3 GPa. Each 1% of volume changes a by 0.31%, b by 0.35% and c by 0.34%.", "The integral of the spin density's size, which is 0.48 μB per atom, changes by +0.09% when squeezed and by −0.09% when stretched, but some spins turn over, so no slope is given.", "Its elastic constants didn't settle whether the structure is mechanically stable, and these results are for it with its symmetry kept.", "The remaining notes are on the crystal's structure and ground state.", "The magnetic order is undecided, since a rougher run with opposed spins, which are slight within the atomic spheres, ended near or below parallel spins and wasn't followed up. DFT often gives a metal weak moments that the real one lacks, so this one's may not be real."]}, "run_times": {"this_property": ["r²SCAN relaxation in a fixed cell, 6 runs (10 atoms, 240 k-points, spin-polarised): from 3.2 min (1 step) to 5.3 min (3 steps) on 16 vCPUs (AMD EPYC), summing to 25 min."]}}